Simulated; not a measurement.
{"formula": "La3NiRh2InSn2", "space_group": "Amm2", "property": "relaxed structure and formation energy", "method": {"name": "r²SCAN", "program": "dft", "known_error": "On alloys and other crystals with few anions or none in our tests, it missed measured formation enthalpies by 0.05 eV per atom and volumes by 1.5% on average. Its competing phases and elements may have used any of our builds. Put on one zero, their energies agreed within 0.13 meV per atom in nine of ten, but about one magnetic run in fifty ended in another state."}, "notes": ["A learned potential took the relaxation's first steps, and DFT finished it. No distortion of lower symmetry was looked for, except any that an order of spins or orbitals brings, so the crystal may be unstable against one.", "The values with spin–orbit coupling rest on a further run, with no atom moved. All the others leave it out.", "The hull is built from a list of measured and predicted phases of these elements, in the same method. Most of those were relaxed by a learned potential and then loosely by DFT, which in a few left the potential's cell as it was.", "In our tests the cohesive energies of 22 transition metals missed by 0.4 eV per atom on average, and a compound carries its elements' errors in proportion.", "The states at the Fermi level are averaged over about 0.1 eV.", "A label such as La1 counts that element's sites, in the structure's order.", "Our list of phases has no other structure of this formula, so none was compared.", "r²SCAN puts grey tin, the reference for Sn, about 0.1 eV per atom too far below white tin, the metal (against the real difference in Mehl et al., arXiv:2010.07168). So a metal's formation energy can be about 0.1 eV too high for each Sn atom, as our fit to measured intermetallics also finds, with a wide scatter. That changes its energy above the hull only where elemental Sn is a competing phase."], "values": {"formation_energy_eV_per_atom": -0.807, "energy_above_hull_meV_per_atom": 2, "cohesive_energy_eV_per_atom": 4.83, "band_gap_eV": 0.0, "states_at_fermi_level_per_eV_per_atom": 0.7, "unenhanced_sommerfeld_coefficient_mJ_per_K2_per_mol_of_atoms": 1.66, "density_g_per_cm3": 8.4, "volume_Å3_per_atom": 22.71, "magnetic_order": "none", "formation_energy_with_spin_orbit_eV_per_atom": -0.807, "band_gap_with_spin_orbit_eV": 0.0, "states_at_fermi_level_with_spin_orbit_per_eV_per_atom": 0.7, "dimensions_of_bonding": 3, "is_polar": true, "nearest_neighbours_Å": {"Ni–Sn": 2.72, "Ni–In": 2.81, "Rh–Sn": 2.91, "La–Rh": 3.03, "La–Ni": 3.06}, "neighbours": {"La1": "1 Ni at 3.06 Å, 4 Rh at 3.08 Å, 2 In at 3.33 Å, 4 Sn at 3.44 Å and 4 La (2 at 3.89 and 2 at 3.93 Å)", "La2": "4 Rh (2 at 3.03 and 2 at 3.11 Å), 1 Ni at 3.17 Å, 4 Sn (2 at 3.33 and 2 at 3.43 Å), 2 In at 3.43 Å and 4 La (1 at 3.89, 2 at 3.92 and 1 at 3.93 Å)", "Ni": "4 Sn at 2.72 Å, 2 In at 2.81 Å and 3 La (1 at 3.06 and 2 at 3.17 Å)", "Rh": "2 Sn at 2.91 Å, 1 In at 2.97 Å and 6 La (2 at 3.03, 2 at 3.08 and 2 at 3.11 Å)", "In": "2 Ni at 2.81 Å, 2 Rh at 2.97 Å, 2 Sn at 3.11 Å and 6 La (2 at 3.33 and 4 at 3.43 Å)", "Sn": "2 Ni at 2.72 Å, 2 Rh at 2.91 Å, 1 Sn at 3.09 Å, 1 In at 3.11 Å and 6 La (2 at 3.33, 2 at 3.43 and 2 at 3.44 Å)"}, "lowest_mixture_of_other_formulas": [{"formula": "La3NiRh2Sn3", "space_group": "P-62m", "share_of_atoms": 0.667, "formation_energy_eV_per_atom": -0.849, "structure_is_from": "OQMD"}, {"formula": "LaRhIn", "space_group": "Pnma", "share_of_atoms": 0.222, "formation_energy_eV_per_atom": -0.824, "structure_is_by_analogy": true}, {"formula": "LaNiIn", "space_group": "C2/m", "share_of_atoms": 0.111, "formation_energy_eV_per_atom": -0.543, "structure_is_from": "OQMD"}], "energy_above_that_mixture_meV_per_atom": 2}, "structure": {"cell": {"a": 4.174, "b": 12.989, "c": 7.541}, "sites": [["La", "2a", 0, 0, 0], ["La", "4d", 0, 0.2089, 0.3763], ["Ni", "2a", 0, 0, 0.594], ["Rh", "4e", 0.5, 0.1688, 0.0783], ["In", "2b", 0.5, 0, 0.3439], ["Sn", "4e", 0.5, 0.119, 0.7017]], "relaxed_in": "r²SCAN", "before_relaxation": {"source": "a calculated one from the Open Quantum Materials Database", "space_group": "Amm2", "cell": {"a": 4.203, "b": 13.061, "c": 7.55}, "sites": [["La", "2a", 0, 0, 0], ["La", "4d", 0, 0.2079, 0.3813], ["Ni", "2a", 0, 0, 0.5959], ["Rh", "4e", 0.5, 0.169, 0.0831], ["In", "2b", 0.5, 0, 0.3447], ["Sn", "4e", 0.5, 0.12, 0.7068]]}}, "notes_on_the_results": {"notes": ["The formation energy is relative to double hcp La, ferromagnetic fcc Ni, fcc Rh, tetragonal In and grey Sn.", "No lower state came from starting with parallel or opposed spins."]}, "run_times": {"relaxation_and_ground_state": ["The learned potential PET-OMat, first guess at the structure, which DFT may not use (9 atoms): 7 s on 4 vCPUs (Intel Xeon).", "r²SCAN single point, 9 runs (9 atoms): from 14 s (168 k-points, light settings) to 33 s (432 k-points) on 4 vCPUs (AMD EPYC), summing to 3.5 min.", "r²SCAN single point, 4 runs (18 atoms, spin-polarised, light settings): from 19 s (90 k-points) to 53 s (144 k-points) on 16 vCPUs (AMD EPYC), summing to 2.1 min.", "r²SCAN relaxation (9 atoms, 180 k-points, 5 steps): 11 s on 16 vCPUs (AMD EPYC).", "r²SCAN single point with band energies (9 atoms, 224 k-points, bands at 196 k-points): 19 s on 16 vCPUs (AMD EPYC).", "r²SCAN single point with density of states (9 atoms, 96 k-points, 768-point k-mesh for the density of states): 13 s on 16 vCPUs (AMD EPYC).", "r²SCAN+SOC single point with density of states (9 atoms, 96 k-points, 768-point k-mesh for the density of states): 45 s on 16 vCPUs (AMD EPYC).", "Together these used 71 vCPU-minutes."]}}